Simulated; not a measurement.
{"formula": "Zr6Rh5Pd", "space_group": "Immm", "property": "orbital make-up of the electronic states", "method": {"name": "r²SCAN, with Löwdin's projections of the states", "program": "our DFT code", "known_error": "In our tests on 61 crystals, our DFT code and VASP agreed within 0.05 eV on a centre and 1 point on a share nine times in ten, but another choice of orbitals often changes a share by 10 to 60% of itself, and typically moves a centre by 0.1 eV, or by 0.3 for an early metal's d and 0.7 for a metal's p."}, "notes": ["Our DFT code projects the states on free atoms' orbitals, made orthogonal by Löwdin's method, and our own script averages over energy, so counts and shares are approximate.", "A shell's centre is the mean energy of the middle 80% of its filled states, over all its element's atoms, and its marks are the means around their 10% and 90% points. Its count includes its share of the bonds, so a formally empty shell has one too.", "Energies are from the Fermi level, and states are counted down to −12 eV, or −17 for Zr 4d. A shell may have gaps between its marks, so its centre is a mean and needn't be a level. Weight in a distant band can pull a mark far out, and the centre too.", "Densities of states are of both spins, and are converged to about 5%, except beside narrow peaks and in dips. Those at the Fermi level are averaged over about 0.1 eV, so beside a steep edge they take in its tail.", "The rest of the states lies in shells that aren't named, such as most elements' outer s, or in no orbital, as between the atoms. Most metals' empty p shells aren't projected on, so their neighbours' counts and shares take in part of that weight."], "values": {"filled_shells": {"Zr 4d": {"electrons_per_atom": 2.9, "centre_eV": -2.95, "lower_mark_eV": -4.8, "upper_mark_eV": -0.4}, "Rh 4d": {"electrons_per_atom": 8.3, "centre_eV": -3.24, "lower_mark_eV": -4.5, "upper_mark_eV": -1.6}, "Pd 4d": {"electrons_per_atom": 9.2, "centre_eV": -4.06, "lower_mark_eV": -4.9, "upper_mark_eV": -2.2}}, "states_at_the_fermi_level_per_eV_per_atom": 0.8, "mean_states_per_eV_per_atom_in_ranges_from_the_fermi_level": {"−1.5 to 0 eV": 0.53, "−0.3 to 0 eV": 0.73, "0 to 0.3 eV": 1.01, "0 to 1.5 eV": 1.24}, "shares_at_the_fermi_level_percent": {"Zr 4d": 54, "Rh 4d": 29, "Pd 4d": 2, "the rest": 14}, "states_at_the_fermi_level_per_eV_per_atom_of_its_element": {"Zr 4d": 0.86, "Rh 4d": 0.56, "Pd 4d": 0.23}}, "structure": {"cell": {"a": 4.619, "b": 6.636, "c": 13.971}, "sites": [["Zr", "4g", 0, 0.2495, 0], ["Zr", "8l", 0, 0.249, 0.3325], ["Rh", "2b", 0, 0.5, 0.5], ["Rh", "4i", 0, 0, 0.1611], ["Rh", "4j", 0.5, 0, 0.3245], ["Pd", "2c", 0.5, 0.5, 0]], "relaxed_in": "r²SCAN", "starting_structure": "a calculated one from the Alexandria database"}, "ground_state": {"method": "r²SCAN", "program": "our DFT code", "energy_above_hull_meV_per_atom": 79, "magnetic_order": "none"}, "notes_on_the_results": {"notes": ["Within 1.5 eV of the Fermi level the density of states, per eV and atom and averaged over about 0.1 eV, is highest (1.44) at +1.10 eV. Within 1.5 eV of the Fermi level it is lowest (0.28) at −1.20 eV."]}, "run_times": {"this_property": ["Our DFT code, r²SCAN single point with density of states (12 atoms, 8×8×8 k-mesh, 15×15×15 k-mesh for the density of states): 82 s on 16 vCPUs (Intel Xeon)."]}}